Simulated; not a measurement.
{"formula": "Cs2AgBiBr6", "space_group": "Fm-3m", "property": "an insulator's band gap by Slater's half-occupation idea, a semilocal stand-in for GW", "method": {"name": "the DFT-1/2 method, starting from the crystal as relaxed in r²SCAN+rVV10", "program": "VASP 6.6.1; Quantum ESPRESSO 7.5 for the free atoms' tabulated potentials", "run_in": "PBEsol-1/2", "in_general": "Ferreira, Marques and Teles's method (2008) adds to PBEsol the change in an atom's potential on losing half an electron, cut off to give the widest gap. It is self-consistent, without spin–orbit coupling. Against Tran and Blaha's measured gaps (2017), ours average 0.3 eV too wide for 32 semiconductors (at worst 1.0), and too narrow for five wide-gap oxides (0.5), seven wide-gap halides (1.0), and copper(I) oxide and halides (0.9). Quantum ESPRESSO's atomic code gives that change in the potential, and VASP the levels. Our own scripts trim the change, add it to the PAW data, choose the shells and radii, and find the band edges.", "caveats": ["Its base functional and its rule for d shells were kept here partly because the alternatives overshot measured gaps further, and this crystal may have been among those compared."]}, "caution": "Some of these results are doubtful; see the notes after them.", "values": {"band_gap_in_PBEsol-1/2_in_eV": 2.57, "excess_of_the_least_direct_gap_over_the_band_gap_in_PBEsol-1/2_in_eV": 0.88}, "structure": {"cell": {"a": 11.236}, "sites": [["Cs", "8c", 0.25, 0.25, 0.25], ["Ag", "4a", 0, 0, 0], ["Bi", "4b", 0.5, 0.5, 0.5], ["Br", "24e", 0.2472, 0, 0]], "relaxed_in": "r²SCAN+rVV10", "starting_structure": "a calculated one from the Materials Project"}, "notes_on_the_results": {"notes": ["Band gap in PBEsol-1/2, by VASP, on the structure that r²SCAN+rVV10 gave: 2.57 eV, indirect, from X to L. The least direct gap is 3.45 eV, at a point near k = (0.75, 0.5, 0.25). Here k is in the reciprocal axes of the conventional cell.", "In plain PBEsol, the valence top's projection on the atoms' orbitals is 54% Br p, 32% Ag d and 13% Bi s. Half an electron was taken from each of Br 4p and Ag 4d.", "The radii were scanned on a coarser k-mesh, where plain PBEsol gives a gap of 1.09 eV. With Br 4p's potential cut off at 1.50, 1.75 and 2.05 Å, the gap is 2.43, 2.55 and 2.41 eV, against 1.48 without it, so 1.74 Å was taken, at the peak of a curve through those. With Ag 4d's potential cut off at 1.02, 1.19 and 1.40 Å, the gap is 2.48, 2.55 and 2.47 eV, against 1.82 without it, so 1.19 Å was taken.", "With the correction, Bi 6s holds 14% of the top on that mesh, short of the quarter from which a shell is corrected. Correcting it too would give 2.67 eV there, in place of 2.55. That threshold is only a convention, and a like crystal may fall on its other side.", "With the correction, the projection is 56% Br p, 31% Ag d and 14% Bi s at the valence top, and 61% Bi p, 14% Ag s and 10% Br s at the conduction bottom. Spin–orbit coupling, which is left out, would lower a bottom of Bi p and narrow the gap.", "Band gap in r²SCAN+rVV10 itself, by our DFT code in the ground state: 1.60 eV, indirect, from X to L."]}, "run_times": {"this_calculation": ["VASP, PBEsol-1/2 ground state and band-edge search, with the coarser runs that choose the correction (10 atoms, 3×3×3 k-mesh): 9.7 min on 16 vCPUs (AMD EPYC)."]}}